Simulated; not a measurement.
{"material": "amorphous Al₀.₇Be₀.₃O₁.₃₅ on 4H-SiC", "family": "amorphous insulators on GaN and silicon carbide", "design": {"channel": "4H-SiC", "host": "Al", "guest": "Be", "share": 0.3, "nitrogen": 0}, "what": "band alignment of amorphous Al₀.₇Be₀.₃O₁.₃₅ on 4H-SiC(0001)", "method": "The line-up is the mean of 10 stacks in r²SCAN, and the insulator's edges are the median of 6 vibrating cells in dielectric-dependent PBE0. All were quenched with the learned potential PET-MAD. The channel's edges are HSE06's, with spin–orbit coupling. The code is our DFT code, but for the channel's lattice and spin–orbit shift and the permittivity, which are VASP's. The interfaces are abrupt, with no interlayer. A stack has a gap if r²SCAN gives it over 0.3 eV at its one k-point. The others are averaged in, and the barriers are unsound if they are the majority. VASP is version 6.6.1, in our patched build r9 for the channel, and our patched build r10 for the permittivity. Stacks and cells of the glass are tested by their structures, with limits of our own, and those that fail are left out of the means. A stack fails if no chain of bonds leads through its insulator, if it holds a molecule of N₂, or if it partly crystallised. A cell of the glass fails for either of the last two reasons, and also counts as partly crystallised if neighbouring cations' bond-order vectors q₆ overlap by over 0.5 on average. One with a bond between two anions is also run in r²SCAN on 2×2×2 k-points, and fails unless it has a gap of at least 0.5 eV there. Any that fail several tests are counted under only one. The method's own check against measurements was made without these tests. PET-MAD gives forces in two ways, as the gradient of its energy and by a quicker direct prediction, which needn't agree with it. The glass alone was quenched with the gradient. The stacks, and the glasses in the method's own check against measurements, were quenched with the direct forces. On average, the middles of the stacks' films are 96% as dense as the glass. The optical permittivity is from r²SCAN in VASP.", "check_against_measurements": {"summary": "Barriers for holes were compared with 18 photoemission values from three groups, mostly of simple oxides on GaN. A change of insulator within one group's values was 0.63 eV off, against 1.03 eV for predicting no change, but among the metal oxides alone it was hardly better than predicting no change. Barriers for electrons failed the same check (1.6 eV off, no better than no change), and oxynitrides, the interface's own dipole and the other properties are unchecked.", "properties": {"barrier for holes": {"bar": "missed, with an error in a change of 0.63 eV, where 0.5 was allowed and predicting no change gives 1.03", "least_change_taken_as_resolved": "0.65 eV"}}, "failed": {"barrier for electrons": "an error in a change of 1.63 eV, against a bar of 0.50 and 1.60 for predicting no change"}}, "known_limit": "Against 12 measured cases on GaN and SiC, ten of this method's conduction edges were within about 0.8 eV, as often high as low. MgO's was about 3 eV too low, and that of an oxide of Al and Ti 1.5 eV too high. So a change in the barrier for electrons between insulators was no better than predicting none.", "caveats": ["By our own rule, a cell is partly crystallised if its cations' strongest Bragg peak is over half a perfect crystal's. Glassy ones have 0.15 to 0.4 of it, and some lie between.", "The hybrid's gaps of these glasses can miss those of real films by about 2 eV either way. Silica's is 9.9 eV against a measured 8.9 (Afanas'ev and Stesmans, 2000), and MgO's barriers on GaN are 2.3 eV for holes and 0.1 for electrons, against a measured 1.2 and 2.8 (Supardan and colleagues, 2019)."], "against_photoemission": "This very pair wasn't compared. In the check's Al₂O₃ on 4H-SiC, the insulator's conduction edge over the channel's valence edge is 0.82 eV below one group's measured value, and the barrier for holes is 0.71 eV above one group's measured value. This design may miss by another amount.", "percent_of_stacks_with_a_gap": 100.0, "channel_gap_ev": 3.137, "values": {"electron_barrier_ev": 1.206, "hole_barrier_ev": 2.971, "insulator_gap_ev": 7.315, "density_g_cm3": 2.728, "optical_permittivity": 2.605}, "standard_errors_of_sampling": {"electron_barrier_ev": 0.123, "hole_barrier_ev": 0.142, "insulator_gap_ev": 0.102, "density_g_cm3": 0.03, "optical_permittivity": 0.023}, "tests_of_the_structures": {"stacks": {"calculated": 10, "passed": 10}, "cells_of_the_glass": {"calculated": 6, "passed": 6}}, "definitions": "The barrier for holes is the channel's valence edge less the insulator's, and that for electrons is the insulator's conduction edge less the channel's. By our own rule, the glass's valence edge passes over one filled level for every 20 anions, which in oxides usually puts it 0.2 to 0.7 eV under the highest, and with nitrogen can put it further. Its conduction edge passes over up to as many empty levels that are spread over fewer than ten atoms.", "run_times": ["r²SCAN and HSE06 on the channel's crystal in our DFT code (8 atoms): 8 s on 16 vCPUs (Intel Xeon).", "melt and quench of the insulator on the channel with PET-MAD, 10 runs (300 atoms): 717 to 1,975 s each on 16 vCPUs (AMD EPYC, Intel Xeon).", "r²SCAN relaxation of the stack in our DFT code, 10 runs (396 atoms): 125 to 589 s each on 16 vCPUs (AMD EPYC, Intel Xeon).", "melt, quench and vibrations of the glass with PET-MAD, on its energy's gradient, 6 runs (134 atoms): 3,605 to 5,161 s each on 4 vCPUs (AMD EPYC).", "r²SCAN relaxation of the glass in our DFT code, 6 runs (134 atoms): 133 to 531 s each on 16 vCPUs (AMD EPYC, Intel Xeon).", "levels of the glass in our DFT code, once with HSE06 and twice with dielectric-dependent PBE0, 6 runs (134 atoms): 140 to 253 s each on 16 vCPUs (AMD EPYC)."]}